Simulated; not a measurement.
{"formula": "Li8NpTe6", "space_group": "R-3", "property": "effective masses", "method": {"name": "r²SCAN+rVV10 without spin–orbit coupling or phonons, as the bare bands' conductivity masses, averaged over each edge's carriers at 300 K", "program": "The DFT code and BoltzTraP2 26.3.1", "known_error": "We have no test on magnets or on bands as narrow as its electrons', whose masses depend strongly on the functional, and whose real carriers often hop as small polarons."}, "notes": ["A carrier's mass is the harmonic mean over directions.", "The distance to the next band is the least at one k-point, among the states within 0.1 eV of the edge.", "The masses are averaged over magnetic domains.", "The moments are held in their order, which a real crystal may have lost at 300 K. Another order, even of nearly the same energy, can halve or double a heavy mass.", "In reality an actinide's 5f bands are much changed by spin–orbit coupling and by correlation, which are left out, so the figures for any edge that is made of them are only a rough guide.", "The remaining notes are on the crystal's structure and ground state.", "A partly filled 5f shell has several states in r²SCAN, and a calculation can end in one that is up to 0.1 eV per atom above the lowest, with another gap and another ranking of the magnetic orders.", "The ground state's moments on neptunium are the spins alone, without the orbital moments that spin–orbit coupling brings. The real moments on neptunium, and their order, may be quite different, or they may vanish.", "With moments on an open 5f shell, the gap in r²SCAN+rVV10 was typically one to two thirds of HSE06's in our tests, both without spin–orbit coupling, which may narrow them.", "With spin–orbit coupling a gap in r²SCAN+rVV10 is usually too narrow, so it needn't be nearer the real one than the gap without.", "r²SCAN+rVV10 can choose the wrong magnetic order, or give one to a crystal that really has none."], "caution": "Some of these results are doubtful; see the notes after them.", "values": {"electron_mass_mₑ": 7.9, "electron_masses_by_direction_mₑ": {"in the ab plane": 7.7, "along c": 8.2}, "electron_density_of_states_mass_mₑ": 8.4, "effective_density_of_conduction_states_at_300_K_per_cm3": 6.1e+20, "distance_to_the_next_conduction_band_of_its_spin_eV": 0.0, "hole_mass_mₑ": 2.9, "hole_masses_by_direction_mₑ": {"in the ab plane": 3.3, "along c": 2.4}, "hole_density_of_states_mass_mₑ": 4.9, "effective_density_of_valence_states_at_300_K_per_cm3": 2.7e+20, "distance_to_the_next_valence_band_of_its_spin_eV": 0.0}, "structure": {"cell": {"a": 7.734, "c": 21.604}, "sites": [["Li", "6c", 0, 0, 0.3343], ["Li", "18f", 0.0043, 0.3277, 0.2096], ["Np", "3a", 0, 0, 0], ["Te", "18f", 0.0041, 0.3288, 0.0794]], "relaxed_in": "r²SCAN+rVV10", "starting_structure": "a calculated one from the Alexandria database"}, "ground_state": {"method": "r²SCAN+rVV10", "program": "dft", "energy_above_hull_meV_per_atom": 43, "magnetic_order": "antiferromagnetic"}, "notes_on_the_results": {"notes": ["The magnetic cell is twice as large as the crystal's primitive cell. That folds the bands, so the next band can be the same one, brought from another wavevector.", "A check of the slopes at some points suggests that the interpolation makes the holes about 11% too heavy.", "The remaining notes are on the crystal's structure and ground state.", "The ground state's band edges weren't searched for again with spin–orbit coupling, so its gap with that may be too wide."]}, "run_times": {"this_property": ["r²SCAN+rVV10 single point with band energies, 6 runs (30 atoms, 64 k-points, spin-polarised): from 3.4 min (bands at 69 k-points) to 14 min (bands at 320 k-points) on 16 vCPUs (Intel Xeon), summing to 54 min.", "BoltzTraP2, band interpolation and Boltzmann transport (30 atoms, 30 bands, 622 irreducible k-points): 29 s on 4 vCPUs (AMD EPYC).", "Together these used 14 vCPU-hours."]}}